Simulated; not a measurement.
{"formula": "ZrNiAuAl", "space_group": "P-6m2", "property": "orbital make-up of the electronic states", "method": {"name": "r²SCAN, with Löwdin's projections of the states", "program": "our DFT code", "known_error": "In our tests on 61 crystals, our DFT code and VASP agreed within 0.05 eV on a centre and 1 point on a share nine times in ten, but another choice of orbitals often changes a share by 10 to 60% of itself, and typically moves a centre by 0.1 eV, or by 0.3 for an early metal's d and 0.7 for a metal's p."}, "notes": ["Our DFT code projects the states on free atoms' orbitals, made orthogonal by Löwdin's method, and our own script averages over energy, so counts and shares are approximate.", "A shell's centre is the mean energy of the middle 80% of its filled states, over all its element's atoms, and its marks are the means around their 10% and 90% points. Its count includes its share of the bonds, so a formally empty shell has one too.", "Energies are from the Fermi level, and states are counted down to −12 eV, or −17 for Zr 4d and Al 3p. A shell may have gaps between its marks, so its centre is a mean and needn't be a level. Weight in a distant band can pull a mark far out, and the centre too.", "Densities of states are of both spins, and are converged to about 5%, except beside narrow peaks and in dips. Those at the Fermi level are averaged over about 0.1 eV, so beside a steep edge they take in its tail.", "The rest of the states lies in shells that aren't named, such as most elements' outer s, or in no orbital, as between the atoms. Most metals' empty p shells aren't projected on, so their neighbours' counts and shares take in part of that weight.", "These states are calculated without spin–orbit coupling, which would split Au 5d."], "values": {"filled_shells": {"Zr 4d": {"electrons_per_atom": 3.1, "centre_eV": -2.69, "lower_mark_eV": -6.6, "upper_mark_eV": -0.5}, "Ni 3d": {"electrons_per_atom": 8.9, "centre_eV": -2.07, "lower_mark_eV": -3.2, "upper_mark_eV": -1.2}, "Au 5d": {"electrons_per_atom": 9.5, "centre_eV": -6.03, "lower_mark_eV": -7.0, "upper_mark_eV": -4.2}, "Al 3p": {"electrons_per_atom": 2.6, "centre_eV": -3.37, "lower_mark_eV": -7.0, "upper_mark_eV": -0.7}}, "states_at_the_fermi_level_per_eV_per_atom": 0.52, "mean_states_per_eV_per_atom_in_ranges_from_the_fermi_level": {"−1.5 to 0 eV": 0.61, "−0.3 to 0 eV": 0.37, "0 to 0.3 eV": 0.43, "0 to 1.5 eV": 0.42}, "shares_at_the_fermi_level_percent": {"Zr 4d": 39, "Ni 3d": 34, "Al 3p": 14, "Au 5d": 4, "the rest": 8}, "states_at_the_fermi_level_per_eV_per_atom_of_its_element": {"Zr 4d": 0.8, "Ni 3d": 0.71, "Au 5d": 0.089, "Al 3p": 0.3}}, "structure": {"cell": {"a": 4.255, "c": 8.385}, "sites": [["Zr", "1a", 0, 0, 0], ["Zr", "1d", "1/3", "2/3", 0.5], ["Ni", "2g", 0, 0, 0.3354], ["Au", "2h", "1/3", "2/3", 0.1689], ["Al", "2i", "2/3", "1/3", 0.288]], "relaxed_in": "r²SCAN", "starting_structure": "a calculated one from the Open Quantum Materials Database"}, "ground_state": {"method": "r²SCAN", "program": "our DFT code", "energy_above_hull_meV_per_atom": 43, "magnetic_order": "none"}, "notes_on_the_results": {"notes": ["Within 1.5 eV of the Fermi level the density of states, per eV and atom and averaged over about 0.1 eV, is highest (1.36) at the lower end of that range. Within 1.5 eV of the Fermi level it is lowest (0.21) at +1.15 eV."]}, "run_times": {"this_property": ["Our DFT code, r²SCAN single point with density of states (8 atoms, 500 k-points, 2,592-point k-mesh for the density of states): 1.9 min on 4 vCPUs (Intel Xeon)."]}}